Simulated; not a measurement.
{"formula": "ZnH2Se2O8", "space_group": "P2_1/c", "property": "surface energy and band edges", "of": {"face": "(0 0 1)", "termination": "O, with H at 0.34 Å, O (out of SeO) at 0.93 Å, Se (out of SeO) at 1.37 Å, O at 1.52 Å and O at 2.68 Å beneath it as cut"}, "method": {"name": "r²SCAN on a slab, with HSE06 for the band edges that are marked so", "program": "dft", "known_error": "In our tests on ten faces, ionisation energies were on average 0.4 eV off in HSE06 and 0.8 in r²SCAN, and up to 1.1 and 1.7 too low (MgO), and seven faces' affinities 0.3 and 0.4 eV off on average, and up to 0.9 and 1.2; the surface energy is untested."}, "notes": ["The band edges are the crystal's own, and leave out the face's states in the gap.", "The cut isn't flat, but goes round some atoms.", "The slab is bare and stoichiometric. A learned potential (PET-OMat) chose its cut and starting positions, from which r²SCAN relaxed it, with its middle held. A reconstruction may have been missed.", "The remaining notes are on the crystal's structure and ground state.", "The gap in r²SCAN is typically 20 to 30% too narrow, by our tests."], "values": {"surface_energy_J_per_m2": 0.3, "ionisation_energy_eV": 8.58, "electron_affinity_eV": 4.79, "ionisation_energy_hse06_eV": 9.54, "electron_affinity_hse06_eV": 4.37, "gap_at_face_eV": 3.38, "filled_surface_states_above_valence_top_eV": 0.4, "tensile_surface_stress_averaged_over_directions_N_per_m": 0.2, "outer_atoms_move_out_from_slab_middle_A": {"O": -0.24}}, "structure": {"cell": {"a": 5.053, "b": 8.673, "c": 8.266, "beta": 118.89}, "sites": [["Zn", "2a", 0, 0, 0], ["H", "4e", 0.4277, 0.0092, 0.6429], ["Se", "4e", 0.3305, 0.6833, 0.2852], ["O", "4e", 0.0388, 0.6347, 0.3068], ["O", "4e", 0.3086, 0.5883, 0.0965], ["O", "4e", 0.3138, 0.6353, 0.7253], ["O", "4e", 0.3474, 0.1442, 0.0333]], "relaxed_in": "r²SCAN", "starting_structure": "a measured one from the Crystallography Open Database", "slab": {"atoms": 78, "thickness_A": 21.7, "surface_cell": {"a": 5.05, "b": 8.67, "gamma": 90.0}}}, "ground_state": {"method": "r²SCAN", "program": "dft", "energy_above_hull_meV_per_atom": 15, "magnetic_order": "none"}, "notes_on_the_results": {"notes": ["The cut breaks 4.6 Zn–O (2.12 Å) bonds per nm², besides 4.6 H···O (1.65 Å) hydrogen bonds, for the two new faces together."]}, "run_times": {"this_property": ["The learned potential PET-OMat, first guess at the structure, which DFT may not use (26 atoms): 11 s on 4 vCPUs (Intel Xeon).", "The learned potential PET-OMat, screening and relaxations of candidate slabs, 3 runs (at most 128 atoms): from 3.1 min (1 face) to 16 min (13 faces) on 16 vCPUs (AMD EPYC), summing to 23 min.", "r²SCAN relaxation in a fixed cell, 6 runs (cell with vacuum): from 28 s (52 atoms, 8 k-points, 8 steps) to 79 s (78 atoms, 8 k-points, 8 steps) on 16 vCPUs, summing to 4.6 min.", "r²SCAN single point, 7 runs (cell with vacuum): from 12 s (52 atoms, 6 k-points) to 25 s (78 atoms, 12 k-points) on 16 vCPUs (AMD EPYC), summing to 2.2 min.", "r²SCAN single point, 5 runs: from 16 s (26 atoms, 36 k-points) to 42 s (52 atoms, 6 k-points, cell with vacuum) on 4 vCPUs (AMD EPYC), summing to 2.2 min.", "r²SCAN single point with band energies, 3 runs (78 atoms, cell with vacuum): from 49 s (8 k-points, bands at 22 k-points) to 56 s (12 k-points, bands at 22 k-points) on 16 vCPUs, summing to 2.6 min.", "r²SCAN single point with band energies, 2 runs (26 atoms, bands at 1 k-point): 12 s (20 k-points) and 14 s (24 k-points) on 4 vCPUs (AMD EPYC).", "HSE06 single point with band energies (26 atoms, 20 k-points, bands at 3 k-points): 25 s on 16 vCPUs (AMD EPYC).", "HSE06 single point, 3 runs (52 atoms, 6 k-points, cell with vacuum): 55 to 73 s each on 16 vCPUs, summing to 3.3 min.", "Together these used 9.7 vCPU-hours.", "These runs were for 3 cuts of its faces together."]}}